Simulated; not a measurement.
{"formula": "C18H18OSi", "space_group": "P2_1", "property": "effective masses", "method": {"name": "r²SCAN+rVV10 without spin–orbit coupling or phonons, as the bare bands' conductivity masses, averaged over each edge's carriers at 300 K", "program": "The DFT code and BoltzTraP2 26.3.1"}, "notes": ["A carrier's mass is the harmonic mean over directions.", "The distance to the next band is the least at one k-point, among the states within 0.1 eV of the edge.", "A density-of-states mass gives the effective density of states at 300 K, and can lie under the conductivity mass where a band isn't parabolic.", "Coordinates of k are in the reciprocal axes of the conventional cell.", "The remaining notes are on the crystal's structure and ground state.", "In a crystal of molecules, the gap in r²SCAN+rVV10 was typically 35 to 45% narrower than by G₀W₀ in our tests."], "caution": "Some of these results are doubtful; see the notes after them.", "values": {"electron_mass_mₑ": 18, "electron_masses_by_direction_mₑ": {"along b": 13, "at 10° from the normal to the ab plane": 16, "at 10° from a": 33}, "electron_density_of_states_mass_mₑ": 13, "effective_density_of_conduction_states_at_300_K_per_cm3": 1.2e+21, "conduction_bottom_at": "near k = (0.5, 0.33, −0.5)", "distance_to_the_next_conduction_band_eV": 0.0, "hole_mass_mₑ": 8.2, "hole_masses_by_direction_mₑ": {"along b": 6.0, "normal to the bc plane": 7.4, "along c": 16}, "hole_density_of_states_mass_mₑ": 6.8, "effective_density_of_valence_states_at_300_K_per_cm3": 4.5e+20, "valence_top_at": "zone-boundary point k = (0.5, 0, −0.5)", "distance_to_the_next_valence_band_eV": 0.0}, "structure": {"cell": {"a": 7.77, "b": 8.426, "c": 11.472, "beta": 108.79}, "sites": [["H", "2a", 0.0375, 0, 0.2307], ["H", "2a", 0.0634, 0.2048, 0.7243], ["H", "2a", 0.0351, 0.9155, 0.4437], ["H", "2a", 0.0989, 0.201, 0.1166], ["H", "2a", 0.1393, 0.5432, 0.9091], ["H", "2a", 0.1626, 0.7047, 0.1651], ["H", "2a", 0.1261, 0.7321, 0.509], ["H", "2a", 0.1921, 0.4453, 0.7872], ["H", "2a", 0.2074, 0.1564, 0.4282], ["H", "2a", 0.2468, 0.4493, 0.0898], ["H", "2a", 0.2506, 0.8517, 0.4376], ["H", "2a", 0.2818, 0.432, 0.3924], ["H", "2a", 0.2961, 0.0317, 0.0006], ["H", "2a", 0.3866, 0.7587, 0.9609], ["H", "2a", 0.3942, 0.1366, 0.214], ["H", "2a", 0.4386, 0.8655, 0.7167], ["H", "2a", 0.4479, 0.0871, 0.8674], ["H", "2a", 0.451, 0.602, 0.5672], ["Si", "2a", 0.2703, 0.9524, 0.6457], ["C", "2a", 0.0281, 0.094, 0.759], ["C", "2a", 0.0605, 0.8122, 0.7826], ["C", "2a", 0.0642, 0.3104, 0.153], ["C", "2a", 0.0992, 0.5948, 0.1789], ["C", "2a", 0.1057, 0.5338, 0.8093], ["C", "2a", 0.1093, 0.9542, 0.7374], ["C", "2a", 0.1451, 0.4521, 0.136], ["C", "2a", 0.1612, 0.8542, 0.4942], ["C", "2a", 0.2825, 0.2278, 0.507], ["C", "2a", 0.3243, 0.3857, 0.4855], ["C", "2a", 0.3327, 0.1629, 0.6239], ["C", "2a", 0.3747, 0.9584, 0.077], ["C", "2a", 0.4183, 0.4802, 0.5824], ["C", "2a", 0.4237, 0.8029, 0.0546], ["C", "2a", 0.4263, 1.0159, 0.1953], ["C", "2a", 0.4304, 0.2608, 0.7255], ["C", "2a", 0.4749, 0.4205, 0.704], ["C", "2a", 0.4826, 0.207, 0.8489], ["O", "2a", 0.1424, 0.679, 0.7586]], "relaxed_in": "r²SCAN+rVV10", "starting_structure": "a measured one from the Crystallography Open Database"}, "ground_state": {"method": "r²SCAN+rVV10", "program": "dft", "energy_above_hull_meV_per_atom": 211, "magnetic_order": "none"}, "notes_on_the_results": {"notes": ["HSE06 puts the valence top at zone-boundary point k = (0.5, 0, 0), so the holes' masses may differ from these."], "on_the_method": {"known_error": "We have no test on crystals of molecules or on bands as narrow as its electrons' and holes', whose masses depend strongly on the functional, and whose real carriers often hop as small polarons."}}, "run_times": {"this_property": ["r²SCAN+rVV10 single point with band energies, 6 runs (76 atoms, 18 k-points): from 20 s (bands at 1 k-point) to 3.8 min (bands at 320 k-points) on 16 vCPUs (Intel Xeon), summing to 12 min.", "BoltzTraP2, band interpolation and Boltzmann transport (76 atoms, 6 bands, 253 irreducible k-points): 4 s on 4 vCPUs (Intel Xeon).", "Together these used 3.2 vCPU-hours."]}}